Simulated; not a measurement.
{"material": "P6₃/mcm Zr₅Ge₃(10-10) on P-6m2 MoP(0001)", "family": "joints between two conductors", "design": {"substrate": "MoP", "film": "Zr5Ge3", "fit": 1}, "method": "One abrupt interface between two stoichiometric slabs in vacuum, at 0 K, with the film strained to the substrate. Indices are on the axes of each space group's standard setting. Each crystal was relaxed beforehand in r²SCAN+rVV10 in VASP. The learned potential PET-MAD ranked its faces and endings, and with D3 chose the arrangement, and but for magnetic metals and some other magnets set the film's thinning and inner displacements and each slab's far face, which DFT holds as they are. r²SCAN+rVV10 in our DFT code (PAW, 480 eV, dipole correction) relaxed up to 6 Å on each side of the interface, and the same atoms of each slab alone, for up to three pairs of endings. The values are those of the pair with the highest work of separation less the cost of its two cuts, which is the potential's less what the bare slabs gain in DFT.", "check_against_measurements": {"summary": "The works were compared with published values for 30 pairs. The 6 pairs of solid elements, whose values rest on estimated surface energies, were 0.27 J/m² off (root mean square), but the 24 of a metal on a carbide, nitride or boride, mostly measured as liquid drops and then raised by 28% (the median by which the solid metals' calculated surface energies exceed their liquids' measured surface tensions), were 1.3 J/m² too high on average, and their differences hardly beat predicting none (1.15 against 1.26 J/m²). The work functions of 41 faces, nearly all of elements, were 0.31 eV off, and 0.11 eV too low on average. Works between other compounds, and the distance, are unchecked. About a fifth of the library was added after this comparison: most of its magnets, ordered alloys and semimetals, every crystal of over 24 atoms, and those with Pr, Nd or a noble gas.", "properties": {"work of separation": {"bar": "missed, with an error in a change of 1.18 J/m², against a bar of 0.45 and 1.44 for predicting no change", "least_change_taken_as_resolved": "1.45 J/m²"}, "contact potential": {"bar": "missed, with an error in a change of 0.41 eV, against a bar of 0.30 and 0.82 for predicting no change", "least_change_taken_as_resolved": "0.45 eV"}}}, "warnings": ["Nothing tests whether the two crystals would react, or whether this interface could be grown. Other faces, endings or oxygen contents can give very different values."], "substrate": {"formula": "MoP", "space_group": "P-6m2", "lattice_lengths_A": [3.229, 3.229, 3.18], "face": "(0001)", "cells_in_the_ending": 1, "outer_planes_before_relaxing": "Mo, P at 1.6 Å", "bare_work_function_eV": 4.25}, "film": {"formula": "Zr5Ge3", "space_group": "P6_3/mcm", "lattice_lengths_A": [8.062, 8.062, 5.594], "face": "(10-10)", "cells_in_the_ending": 1, "outer_planes_before_relaxing": "Ge₂, Zr₂ at 0.4 Å, Zr₂ at 0.9 Å, Zr₂Ge₂ at 2.7 Å", "note": "The lattice lengths are the unstrained crystal's, and the bare levels the strained film's.", "bare_work_function_eV": 4.38}, "fit": "2 cells of Zr₅Ge₃(10-10) on 10 of MoP(0001), with [0001] along [1-100], in 90.3 Å² and 144 atoms; the film is strained by +0.1% and +0.0% in the plane and +0.0% along its normal", "values": {"work_of_separation_J_per_m2": 4.37, "shortest_distance_across_A": 2.55, "contact_potential_eV": 0.13}, "standard_errors": {"contact_potential_eV": 0.39, "shortest_distance_across_A": 0.01}, "definitions": {"work_of_separation_J_per_m2": "The energy to part the interface into two relaxed slabs, with the film still strained.", "shortest_distance_across_A": "The shortest distance between an atom of the substrate and one of the film.", "contact_potential_eV": "The film's work function less the substrate's, on the bare faces that join.", "standard_errors": "Rough allowances for tied endings, a field in a slab, charge in r²SCAN's bands or a semimetal's gap on the k-mesh. They aren't statistical, and leave out the method's own error."}, "search": ["the learned potential PET-MAD, with D3's dispersion, relaxed 48 placings of 6 pairs of endings, and has a work of separation of 4.71 J/m² for this one", "MoP ends, before relaxing and in one cell of its face, in Mo, P at 1.6 Å", "Zr₅Ge₃ ends, before relaxing and in one cell of its face, in Ge₂, Zr₂ at 0.4 Å, Zr₂ at 0.9 Å, Zr₂Ge₂ at 2.7 Å"], "other_endings": ["in the same DFT with Zr₅Ge₃ ending in Zr₂, Zr₂ at 0.6 Å, Ge₂ at 0.9 Å, Ge₂ at 2.5 Å, which ranks 0.03 J/m² behind: contact potential −0.65 eV and work of separation 4.38 J/m² (its joined cell's furthest atom, of Ge, moved 0.73 Å)", "in the same DFT with Zr₅Ge₃ ending in Zr₂Ge₂, Zr₂ at 1.8 Å, Zr₂ at 2.3 Å, Ge₂ at 2.7 Å, which ranks 0.42 J/m² behind: contact potential −0.57 eV and work of separation 4.05 J/m² (its joined cell's furthest atom, of Ge, moved 0.30 Å)", "another pair of endings ties with the first, in this ranking or in the potential's alone, so its values could have come first"], "bonding": "shortest distance across 2.55 Å (Ge–Mo, the film's atom first); contacts within 1.17 times their covalent radii and 0.7 Å of both atoms' shortest: Ge–Mo 13.3 per nm² at 2.55–2.74 Å, Zr–Mo 17.7 per nm² at 2.65–3.25 Å", "structure": {"cell_A": [[0.0, 5.593, 0.0], [-16.146, 0.0, 0.0], [0.0, 0.0, 38.4]], "symbols": "P Mo P Mo P Mo P Mo P Mo P Mo P Mo P Mo P Mo P Mo P Mo P Mo P Mo P Mo P Mo P Mo P Mo P Mo P Mo P Mo P Mo P Mo P Mo P Mo P Mo P Mo P Mo P Mo P Mo P Mo P Mo P Mo P Mo P Mo P Mo P Mo P Mo P Mo P Mo P Mo Ge Ge Zr Zr Zr Zr Zr Zr Ge Ge Zr Zr Zr Zr Ge Ge Ge Ge Zr Zr Zr Zr Zr Zr Ge Ge Zr Zr Zr Zr Ge Ge Ge Ge Zr Zr Zr Zr Zr Zr Ge Ge Zr Zr Zr Zr Ge Ge Ge Ge Zr Zr Zr Zr Zr Zr Ge Ge Zr Zr Zr Zr Ge Ge", "substrate_atoms": 80, "positions_from_the_learned_potential_A": [[-12.92, 1.86, 6.51], [-12.92, 5.59, 8.1], [-12.92, 1.86, 9.69], [-12.92, 0.0, 11.28], [-12.92, 1.86, 12.87], [-12.92, 5.58, 14.44], [-12.88, 1.83, 16.05], [-12.94, 0.0, 17.59], [-14.53, 4.66, 6.51], [-14.53, 2.79, 8.1], [-14.53, 4.66, 9.69], [-14.53, 2.8, 11.28], [-14.53, 4.66, 12.88], [-14.53, 2.79, 14.45], [-14.56, 4.66, 16.12], [-14.39, 2.75, 17.58], [-9.69, 1.86, 6.51], [-9.69, 5.59, 8.1], [-9.69, 1.86, 9.69], [-9.69, 0.0, 11.28], [-9.68, 1.86, 12.88], [-9.69, 0.0, 14.45], [-9.72, 1.85, 16.09], [-9.68, 5.58, 17.6], [-11.3, 4.66, 6.51], [-11.3, 2.79, 8.1], [-11.3, 4.66, 9.69], [-11.3, 2.8, 11.28], [-11.3, 4.66, 12.87], [-11.3, 2.8, 14.46], [-11.31, 4.65, 16.12], [-11.3, 2.78, 17.67], [-6.46, 1.86, 6.51], [-6.46, 5.59, 8.1], [-6.46, 1.86, 9.69], [-6.46, 0.0, 11.28], [-6.46, 1.87, 12.88], [-6.45, 0.01, 14.45], [-6.49, 1.92, 16.11], [-6.33, 0.06, 17.58], [-8.07, 4.66, 6.51], [-8.07, 2.79, 8.1], [-8.07, 4.66, 9.69], [-8.07, 2.8, 11.28], [-8.07, 4.67, 12.88], [-8.08, 2.81, 14.45], [-8.04, 4.71, 16.11], [-8.2, 2.86, 17.58], [-3.23, 1.86, 6.51], [-3.23, 5.59, 8.1], [-3.23, 1.86, 9.69], [-3.23, 0.0, 11.28], [-3.23, 1.87, 12.87], [-3.23, 0.0, 14.46], [-3.22, 1.86, 16.12], [-3.23, 5.58, 17.67], [-4.84, 4.66, 6.51], [-4.84, 2.79, 8.1], [-4.84, 4.66, 9.69], [-4.84, 2.8, 11.28], [-4.85, 4.66, 12.88], [-4.84, 2.8, 14.45], [-4.81, 4.65, 16.09], [-4.85, 2.78, 17.6], [-16.15, 1.86, 6.51], [-0.0, 5.59, 8.1], [-16.15, 1.86, 9.69], [0.0, 0.0, 11.28], [-16.14, 1.86, 12.88], [-0.01, 5.59, 14.45], [-16.11, 1.86, 16.12], [-0.14, 5.55, 17.58], [-1.61, 4.66, 6.51], [-1.62, 2.79, 8.1], [-1.61, 4.66, 9.69], [-1.61, 2.8, 11.28], [-1.61, 4.66, 12.87], [-1.61, 2.78, 14.45], [-1.65, 4.63, 16.05], [-1.59, 2.8, 17.59], [-13.75, 4.17, 31.89], [-0.77, 1.38, 31.89], [-11.29, 5.57, 31.54], [-11.3, 2.77, 31.54], [-14.32, 1.38, 31.04], [-0.21, 4.18, 31.03], [-13.31, 4.17, 29.18], [-1.21, 1.37, 29.18], [-2.3, 4.17, 29.23], [-12.22, 1.38, 29.23], [-0.21, 4.17, 27.45], [-14.31, 1.37, 27.45], [-3.22, 5.57, 26.89], [-3.22, 2.77, 26.88], [-0.75, 1.38, 26.5], [-13.77, 4.17, 26.5], [-1.66, 4.17, 24.94], [-12.86, 1.38, 24.94], [-15.33, 5.57, 24.56], [-15.33, 2.77, 24.56], [-2.21, 1.38, 24.02], [-12.31, 4.18, 24.02], [-1.24, 4.23, 22.25], [-13.28, 1.43, 22.25], [-14.37, 4.21, 22.24], [-0.15, 1.42, 22.24], [-12.36, 4.31, 20.18], [-2.17, 1.52, 20.19], [-15.14, 0.13, 20.0], [-15.53, 2.93, 19.99], [-12.9, 1.67, 19.53], [-1.63, 4.47, 19.53], [-5.68, 4.17, 31.89], [-8.84, 1.38, 31.89], [-3.22, 5.57, 31.54], [-3.23, 2.77, 31.54], [-6.24, 1.38, 31.04], [-8.28, 4.18, 31.03], [-5.24, 4.17, 29.18], [-9.28, 1.37, 29.18], [-10.37, 4.17, 29.23], [-4.15, 1.38, 29.23], [-8.28, 4.17, 27.45], [-6.24, 1.37, 27.45], [-11.29, 5.57, 26.89], [-11.29, 2.77, 26.88], [-8.82, 1.38, 26.5], [-5.69, 4.17, 26.5], [-9.73, 4.17, 24.94], [-4.79, 1.38, 24.94], [-7.25, 5.57, 24.56], [-7.26, 2.77, 24.56], [-10.28, 1.37, 24.03], [-4.24, 4.16, 24.02], [-9.32, 4.11, 22.25], [-5.21, 1.31, 22.25], [-6.3, 4.13, 22.24], [-8.22, 1.33, 22.25], [-4.29, 4.05, 20.22], [-10.24, 1.25, 20.22], [-7.46, 5.4, 20.0], [-7.07, 2.6, 20.0], [-4.83, 1.09, 19.53], [-9.7, 3.88, 19.54]], "relaxed_positions_A": [[-12.92, 1.86, 6.51], [-12.92, 5.59, 8.1], [-12.92, 1.86, 9.69], [-12.92, 0.0, 11.28], [-12.92, 1.86, 12.87], [-12.92, 5.59, 14.45], [-12.89, 1.84, 16.04], [-12.91, 0.02, 17.6], [-14.53, 4.66, 6.51], [-14.53, 2.79, 8.1], [-14.53, 4.66, 9.69], [-14.53, 2.8, 11.28], [-14.54, 4.67, 12.87], [-14.53, 2.82, 14.46], [-14.58, 4.71, 16.12], [-14.35, 2.85, 17.59], [-9.69, 1.86, 6.51], [-9.69, 5.59, 8.1], [-9.69, 1.86, 9.69], [-9.69, 0.0, 11.28], [-9.69, 1.86, 12.86], [-9.69, -0.01, 14.45], [-9.72, 1.84, 16.07], [-9.66, 5.56, 17.61], [-11.3, 4.66, 6.51], [-11.3, 2.79, 8.1], [-11.3, 4.66, 9.69], [-11.3, 2.8, 11.28], [-11.3, 4.67, 12.87], [-11.3, 2.8, 14.46], [-11.3, 4.65, 16.1], [-11.29, 2.77, 17.67], [-6.46, 1.86, 6.51], [-6.46, 5.59, 8.1], [-6.46, 1.86, 9.69], [-6.46, 0.0, 11.28], [-6.46, 1.87, 12.87], [-6.45, 0.0, 14.45], [-6.49, 1.9, 16.09], [-6.32, 0.04, 17.57], [-8.07, 4.66, 6.51], [-8.07, 2.79, 8.1], [-8.07, 4.66, 9.69], [-8.07, 2.8, 11.28], [-8.07, 4.66, 12.87], [-8.08, 2.8, 14.45], [-8.04, 4.7, 16.09], [-8.21, 2.84, 17.57], [-3.23, 1.86, 6.51], [-3.23, 5.59, 8.1], [-3.23, 1.86, 9.69], [-3.23, 0.0, 11.28], [-3.23, 1.87, 12.87], [-3.24, 0.0, 14.46], [-3.23, 1.85, 16.1], [-3.24, 5.57, 17.67], [-4.84, 4.66, 6.51], [-4.84, 2.79, 8.1], [-4.84, 4.66, 9.69], [-4.84, 2.8, 11.28], [-4.85, 4.66, 12.86], [-4.85, 2.79, 14.45], [-4.81, 4.63, 16.07], [-4.87, 2.76, 17.61], [-16.15, 1.86, 6.51], [-0.0, 5.59, 8.1], [-16.15, 1.86, 9.69], [0.0, 0.0, 11.28], [-16.14, 1.87, 12.87], [-0.01, 5.61, 14.46], [-16.1, 1.92, 16.12], [-0.18, 5.65, 17.59], [-1.61, 4.66, 6.51], [-1.62, 2.79, 8.1], [-1.61, 4.66, 9.69], [-1.61, 2.8, 11.28], [-1.61, 4.66, 12.87], [-1.61, 2.79, 14.45], [-1.64, 4.64, 16.04], [-1.62, 2.81, 17.6], [-13.76, 4.13, 31.89], [-0.78, 1.33, 31.89], [-11.3, 5.53, 31.54], [-11.31, 2.73, 31.54], [-14.32, 1.33, 31.03], [-0.21, 4.13, 31.03], [-13.32, 4.13, 29.18], [-1.21, 1.33, 29.18], [-2.31, 4.13, 29.23], [-12.23, 1.33, 29.23], [-0.21, 4.13, 27.44], [-14.32, 1.33, 27.44], [-3.23, 5.53, 26.88], [-3.23, 2.73, 26.88], [-0.76, 1.33, 26.5], [-13.77, 4.13, 26.5], [-1.66, 4.13, 24.93], [-12.87, 1.33, 24.93], [-15.34, 5.53, 24.55], [-15.34, 2.73, 24.55], [-2.21, 1.33, 24.01], [-12.32, 4.13, 24.01], [-1.23, 4.16, 22.26], [-13.3, 1.36, 22.26], [-14.38, 4.13, 22.22], [-0.15, 1.33, 22.22], [-12.36, 4.27, 20.16], [-2.17, 1.47, 20.16], [-15.13, -0.01, 19.96], [-15.55, 2.79, 19.96], [-12.92, 1.65, 19.56], [-1.61, 4.44, 19.56], [-5.69, 4.13, 31.89], [-8.85, 1.33, 31.89], [-3.23, 5.53, 31.54], [-3.23, 2.73, 31.54], [-6.25, 1.33, 31.03], [-8.29, 4.13, 31.03], [-5.25, 4.13, 29.18], [-9.29, 1.33, 29.18], [-10.38, 4.13, 29.23], [-4.15, 1.33, 29.23], [-8.29, 4.13, 27.44], [-6.25, 1.33, 27.44], [-11.3, 5.53, 26.88], [-11.3, 2.73, 26.88], [-8.83, 1.33, 26.5], [-5.7, 4.13, 26.5], [-9.74, 4.13, 24.93], [-4.79, 1.33, 24.93], [-7.26, 5.53, 24.55], [-7.26, 2.73, 24.55], [-10.29, 1.34, 24.01], [-4.24, 4.13, 24.01], [-9.31, 4.1, 22.25], [-5.22, 1.31, 22.25], [-6.3, 4.12, 22.23], [-8.23, 1.32, 22.23], [-4.29, 4.04, 20.16], [-10.24, 1.24, 20.16], [-7.45, 5.42, 19.98], [-7.08, 2.62, 19.98], [-4.83, 1.07, 19.56], [-9.7, 3.87, 19.56]], "largest_force_eV_per_A": 0.022}, "run_times": ["structure search with the learned potential PET-MAD and D3 (144 atoms): 261 s on 16 vCPUs (Intel Xeon).", "r²SCAN+rVV10 relaxation of a slab in our DFT code, 7 runs (64 to 144 atoms): 102 to 682 s each on 16 vCPUs (AMD EPYC, Intel Xeon).", "r²SCAN+rVV10 single point of a slab in our DFT code, 7 runs (64 to 144 atoms): 67 to 285 s each on 16 vCPUs (AMD EPYC, Intel Xeon)."]}